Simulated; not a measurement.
{"formula": "KGaH2", "space_group": "Cmcm", "property": "Seebeck coefficient against doping and temperature", "of": {"carriers": "holes"}, "method": {"name": "Boltzmann equation at a constant relaxation time, on r²SCAN's bands with spin–orbit coupling", "program": "The DFT code and BoltzTraP2 26.3.1", "known_error": "In our only tests with gaps over 1 eV in r²SCAN, on three oxides and TiCoSb, whose gaps reach 2.2 eV, it fell short of all 14 measured coefficients, typically by a third."}, "notes": ["BoltzTraP2 interpolated the bands from 615 k-points that symmetry leaves distinct, and misses further points near the edges by about 1 meV.", "Each mass is that of one parabolic band with as many holes and the same conductivity or Seebeck coefficient.", "While one sign of carrier conducts, the coefficient depends on how the relaxation time changes with energy, and not on its length. The second set of values has scattering in proportion to the density of states, which in doped crystals missed measurements by more, nearly always falling short, and sometimes had the wrong sign.", "The highest power factor is sought among the dopings of 10¹⁷ to 10²¹ per cm³ that give the coefficient the carriers' own sign, and leave the Fermi level within 0.5 eV of the gap.", "Doping only moves the Fermi level in the static crystal's bands, which is crude at 10²¹ per cm³. Phonon drag and polarons are left out, and whether the crystal can be so doped or so heated isn't calculated.", "The remaining notes are on the crystal's structure and ground state.", "The gap in r²SCAN is typically 20 to 30% too narrow, by our tests."], "caution": "Some of these results are doubtful; see the notes after them.", "values": {"net_doping_per_cm3": [1e+18, 1e+19, 1e+20, 1e+21], "seebeck_coefficient_microvolt_per_K": {"300 K": [636, 437, 239, 38], "600 K": [677, 478, 279, 67], "900 K": [696, 498, 298, 86]}, "seebeck_coefficient_with_scattering_by_density_of_states_microvolt_per_K": {"300 K": [643, 446, 254, 63], "600 K": [707, 508, 310, 95], "900 K": [723, 529, 329, 113]}, "seebeck_coefficient_by_axis_microvolt_per_K": {"a": {"300 K": [559, 360, 154, -82], "600 K": [590, 391, 188, -3], "900 K": [602, 422, 222, 70]}, "b": {"300 K": [619, 421, 228, 66], "600 K": [695, 497, 300, 109], "900 K": [683, 535, 338, 138]}, "c": {"300 K": [636, 438, 239, 38], "600 K": [677, 479, 279, 67], "900 K": [696, 498, 298, 86]}}, "conductivity_over_relaxation_time_1e18_per_ohm_m_s": {"300 K": [0.096, 0.96, 9.5, 83], "600 K": [0.089, 0.89, 8.8, 79], "900 K": [0.084, 0.84, 8.3, 76]}, "conductivity_over_relaxation_time_by_axis_1e18_per_ohm_m_s": {"a": {"300 K": [0.00087, 0.0085, 0.073, 0.067], "600 K": [0.00041, 0.004, 0.036, 0.086], "900 K": [0.00026, 0.0026, 0.023, 0.097]}, "b": {"300 K": [0.00015, 0.0015, 0.014, 0.13], "600 K": [0.00014, 0.0014, 0.014, 0.16], "900 K": [0.00015, 0.0015, 0.015, 0.18]}, "c": {"300 K": [0.29, 2.9, 28, 250], "600 K": [0.27, 2.7, 26, 240], "900 K": [0.25, 2.5, 25, 230]}}, "undoped_seebeck_coefficient_microvolt_per_K": {"900 K": -202}, "undoped_seebeck_coefficient_with_scattering_by_density_of_states_microvolt_per_K": {"900 K": -736}, "undoped_seebeck_coefficient_by_axis_microvolt_per_K": {"a": {"900 K": -888}, "b": {"900 K": -860}, "c": {"900 K": -141}}, "undoped_conductivity_over_relaxation_time_1e18_per_ohm_m_s": {"900 K": 0.0025}, "undoped_conductivity_over_relaxation_time_by_axis_1e18_per_ohm_m_s": {"a": {"900 K": 0.00026}, "b": {"900 K": 0.00037}, "c": {"900 K": 0.0069}}, "undoped_carriers_of_each_sign_per_cm3": {"900 K": 1e+16}, "fermi_level_below_the_valence_band_top_eV": {"300 K": [-0.14, -0.08, -0.01, 0.12], "600 K": [-0.31, -0.19, -0.07, 0.13], "900 K": [-0.49, -0.32, -0.13, 0.13]}, "conductivity_mass_in_electron_masses": {"300 K": [0.29, 0.29, 0.3, 0.34], "600 K": [0.32, 0.32, 0.32, 0.36], "900 K": [0.34, 0.34, 0.34, 0.37]}, "seebeck_mass_in_electron_masses": {"300 K": [3.0, 3.0, 2.9, 1.3], "600 K": [2.1, 2.1, 2.0, 1.2], "900 K": [1.6, 1.6, 1.6, 1.0]}, "highest_power_factor_over_relaxation_time_1e10_W_per_m_K2_s": {"300 K": 60, "600 K": 85, "900 K": 99}, "doping_at_that_power_factor_per_cm3": {"300 K": 2e+20, "600 K": 3e+20, "900 K": 3e+20}, "seebeck_coefficient_at_that_power_factor_microvolt_per_K": {"300 K": 179, "600 K": 187, "900 K": 188}, "gap_of_these_bands_eV": 1.46}, "structure": {"cell": {"a": 5.39, "b": 11.803, "c": 4.522}, "sites": [["K", "4c", 0, 0.1478, 0.25], ["Ga", "4c", 0, 0.4511, 0.25], ["H", "8g", 0.2291, 0.3599, 0.25]], "relaxed_in": "r²SCAN", "starting_structure": "a calculated one from the Materials Cloud three-dimensional crystals database, as copied in the data set Massive Atomic Diversity"}, "ground_state": {"method": "r²SCAN", "program": "dft", "energy_above_hull_meV_per_atom": 0, "magnetic_order": "none"}, "notes_on_the_results": {"notes": ["The bands have a gap of 1.46 eV, against a gap of 1.46 eV without spin–orbit coupling.", "Within 0.3 eV of their top, the valence bands have maxima at Γ (one valley).", "The undoped values hang on the gap, and the coefficient above all on the assumption that electrons and holes have the same relaxation time. At 900 K they hold only for a perfect crystal, since a real one's defects can outnumber so few carriers. At 900 K the coefficient can be tens of μV/K off, since the sums count no state over 18 kT from the Fermi level. At 300 and 600 K the gap is too wide for the sums to give them.", "The values without an axis are for grains of all orientations side by side. It can conduct under 5% as well along a and along b as it does at best, so the coefficient there is of little use, and a few carriers of the other sign can set it."]}, "run_times": {"this_property": ["r²SCAN+SOC single point with band energies, 4 runs (8 atoms, 75 k-points): from 7 s (bands at 250 k-points) to 20 s (bands at 242 k-points) on 16 vCPUs, summing to 56 s.", "BoltzTraP2, band interpolation and Boltzmann transport (8 atoms, 4 bands, 615 irreducible k-points): 28 s on 4 vCPUs (AMD EPYC).", "BoltzTraP2, band interpolation and search for valleys (8 atoms, 4 bands, 615 irreducible k-points): 21 s on 4 vCPUs (AMD EPYC).", "Together these used 18 vCPU-minutes."]}}